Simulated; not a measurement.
{"material": "amorphous B₇₄N₂₆ at 2.911 g/cm³", "family": "covalent amorphous films", "design": {"base": "B", "second": "N", "second_percent": 26, "third": null, "third_percent": 0, "fourth": null, "fourth_percent": 0, "packing": 97}, "nominal_atomic_percent": {"B": 74.0, "N": 26.0}, "method": "One cell of this glass, which learned potentials quenched from the melt and DFT then relaxed. One cell's values scatter about the glass's. Springs hindered gas molecules from forming while it was hot, and where there is Si they also hinder any O from bonding to C or H. The density is an input. So fast a quench leaves far more dangling bonds than a real film has, and the composition may really crystallise or unmix. VASP then calculated the cells in r²SCAN+rVV10 at one k-point, without spin. A cell counts as relaxed if no force is over 0.15 eV/Å. A learned potential proposes how the ions follow a strain or a field, and directions in which it slides are pinned. That can leave one cell's modulus a fifth too high. The moduli are Voigt's averages, an upper bound. Neighbours are counted within 0.4 Å of the sum of their covalent radii but not across four-membered rings, and their means are over the atoms other than hydrogen. The mean bond length averages each kind of bond's median, and leaves out bonds to hydrogen. The formation energy is from the elements' crystals and molecules, whose runs had their own cutoff and k-meshes, with no correction. The electrons' responses are plain r²SCAN's. The spectrum is of independent electrons on a finer mesh, with the empty bands raised by HSE06's shift. The index is at 633 nm, from ε∞ in a finite field, with that spectrum's dispersion. A defect's absorption can pull a cell's index below √ε∞.", "check_against_measurements": {"summary": "Against measurements on deposited films, at their measured densities, this method's mean error, and its root-mean-square error in a change, were: Young's modulus 15% high and 31% (9 cases, and 4 with no value); index 31% high and 76% (10 cases, and 7 with no value); dielectric constant κ 4% low and 23% (13 cases, and 1 with no value). Over amorphous materials of all sorts, they were 1% high and 2% for 50 bond lengths, and 1% high and 13% for 53 coordination numbers. The index did no better than predicting no change. No formation energy or thermal conductivity was compared.", "properties": {"Young's modulus": {"bar": "missed, with an error in a change of 31%, against a bar of 22% and 143% for predicting no change", "least_change_taken_as_resolved": "37%"}, "dielectric constant κ": {"bar": "missed, with an error in a change of 23%, against a bar of 15% and 40% for predicting no change", "least_change_taken_as_resolved": "27%"}, "mean bond length": {"bar": "missed, with an error in a change of 2.7% among films, against a bar of 2% and 22% for predicting no change", "least_change_taken_as_resolved": "4%"}, "mean coordination number": {"bar": "missed, with an error in a change of 13% (15% among films), against a bar of 10% and 69% for predicting no change", "least_change_taken_as_resolved": "17%"}}, "failed": {"refractive index": "an error in a change of 76%, against a bar of 3.5% and 18% for predicting no change"}}, "atoms_in_the_cell": {"B": 74, "N": 26}, "density_g_per_cm3": 2.911, "youngs_modulus_gpa": 459.394, "mean_coordination": 4.6, "mean_bond_length_angstrom": 1.669, "formation_energy_ev_per_atom": -0.262, "pressure_gpa": 12.949, "bulk_modulus_gpa": 255.424, "shear_modulus_gpa": 191.376, "failures": [], "structure_from_the_learned_potential": {"cubic_cell_side_angstrom": 8.724, "positions_angstrom": {"B": [[5.994, 4.947, 1.311], [2.77, 3.759, 8.087], [6.923, 3.025, 5.379], [2.413, 5.335, 3.165], [4.207, 3.199, 7.271], [5.775, 0.194, 0.693], [8.306, 0.087, 1.351], [2.972, 4.13, 1.094], [7.092, 7.747, 6.238], [8.684, 1.449, 3.709], [4.108, 8.717, 1.194], [6.112, 3.585, 3.978], [4.041, 0.46, 4.469], [6.757, 1.633, 7.43], [1.819, 4.884, 6.269], [1.462, 4.536, 1.787], [4.329, 5.231, 1.519], [5.247, 3.921, 5.417], [3.232, 2.868, 2.146], [7.435, 0.882, 2.4], [4.311, 7.045, 3.135], [0.723, 7.636, 1.557], [8.151, 5.052, 6.33], [1.107, 6.906, 0.115], [3.966, 4.881, 7.395], [0.686, 4.204, 0.123], [7.913, 4.943, 0.122], [5.584, 4.586, 6.987], [1.963, 7.876, 2.724], [7.29, 7.237, 7.816], [7.821, 2.552, 2.049], [4.865, 7.026, 5.676], [0.305, 3.16, 3.1], [3.082, 2.032, 8.156], [7.785, 5.864, 3.634], [2.982, 7.032, 7.036], [3.588, 7.034, 0.747], [1.444, 4.171, 3.936], [0.588, 8.598, 0.117], [8.568, 0.881, 5.306], [7.564, 5.618, 1.904], [4.531, 4.448, 3.932], [5.037, 2.392, 3.251], [0.472, 1.448, 7.853], [6.319, 6.682, 1.569], [6.62, 7.068, 3.988], [8.531, 4.377, 4.25], [5.869, 0.194, 2.622], [0.702, 2.884, 1.362], [3.33, 1.418, 0.958], [0.87, 3.04, 6.206], [0.11, 8.525, 2.955], [4.86, 7.536, 8.528], [7.411, 4.22, 3.013], [7.052, 5.497, 7.426], [2.528, 7.402, 4.741], [6.235, 3.197, 2.353], [0.377, 5.706, 1.138], [2.022, 1.675, 2.016], [4.714, 2.279, 8.713], [4.441, 0.436, 6.976], [3.11, 2.668, 4.865], [1.711, 0.814, 3.424], [6.454, 4.282, 8.541], [1.591, 1.46, 0.421], [5.275, 3.509, 1.0], [5.15, 1.409, 5.744], [2.174, 0.72, 6.12], [7.93, 3.146, 0.317], [8.263, 7.475, 4.075], [3.326, 5.387, 0.096], [0.593, 5.971, 4.356], [4.473, 5.424, 5.753], [0.632, 7.361, 6.386]], "N": [[7.944, 2.113, 8.037], [8.244, 3.729, 5.638], [3.752, 3.135, 3.542], [5.62, 1.14, 8.236], [6.31, 7.533, 0.282], [8.363, 8.1, 5.493], [4.993, 0.981, 3.524], [1.401, 3.982, 7.481], [6.578, 1.743, 6.006], [3.092, 5.626, 6.368], [3.399, 7.693, 2.083], [6.163, 7.415, 5.29], [2.691, 1.176, 4.707], [3.929, 7.67, 4.506], [1.938, 3.611, 5.263], [0.623, 5.862, 5.928], [3.989, 5.528, 3.002], [1.861, 6.581, 3.754], [4.408, 7.629, 7.066], [5.761, 7.37, 2.799], [0.812, 1.461, 6.374], [0.173, 7.498, 7.825], [2.517, 6.667, 8.473], [4.349, 2.724, 5.8], [3.124, 0.996, 7.173], [2.029, 7.85, 6.074]]}}, "structure_relaxed_by_dft": {"cubic_cell_side_angstrom": 8.724, "positions_angstrom": {"B": [[6.001, 4.845, 1.22], [2.787, 3.681, 8.078], [6.888, 3.063, 5.422], [2.398, 5.331, 3.121], [4.165, 3.095, 7.321], [6.259, 0.256, 0.785], [8.214, 0.097, 1.277], [3.155, 4.137, 1.036], [7.109, 7.723, 6.233], [8.706, 1.432, 3.767], [4.161, 0.089, 1.447], [6.063, 3.615, 3.947], [3.982, 0.464, 4.404], [6.803, 1.619, 7.42], [1.842, 4.868, 6.275], [1.543, 4.434, 1.76], [4.403, 5.465, 1.519], [5.266, 3.913, 5.411], [3.292, 2.893, 2.24], [7.296, 0.931, 2.286], [4.281, 7.053, 3.174], [0.746, 7.713, 1.607], [8.198, 5.052, 6.317], [1.129, 6.94, 0.169], [4.031, 4.864, 7.442], [0.667, 4.194, 0.126], [7.806, 4.871, 0.173], [5.691, 4.745, 6.829], [1.957, 7.906, 2.767], [7.338, 7.263, 7.8], [7.666, 2.558, 1.917], [4.856, 7.028, 5.639], [0.207, 3.067, 3.107], [3.078, 1.988, 8.153], [7.825, 5.877, 3.553], [2.988, 7.013, 7.034], [3.641, 7.171, 0.769], [1.442, 4.147, 3.922], [0.581, 8.614, 0.127], [8.582, 0.852, 5.338], [7.551, 5.562, 1.883], [4.484, 4.516, 3.985], [4.909, 2.451, 3.126], [0.502, 1.502, 7.837], [6.24, 6.592, 1.571], [6.594, 7.142, 3.963], [8.485, 4.316, 4.22], [5.72, 0.204, 2.53], [0.69, 2.854, 1.362], [3.41, 1.474, 0.995], [0.849, 3.03, 6.211], [8.616, 8.584, 2.907], [4.942, 7.458, 8.462], [7.413, 4.16, 2.973], [7.153, 5.593, 7.377], [2.503, 7.405, 4.709], [6.16, 3.353, 2.289], [0.403, 5.657, 1.12], [2.048, 1.63, 2.045], [4.771, 2.201, 8.677], [4.436, 0.363, 6.966], [3.102, 2.672, 4.928], [1.725, 0.779, 3.466], [6.254, 4.54, 8.344], [1.561, 1.462, 0.461], [4.76, 3.106, 1.322], [5.181, 1.413, 5.809], [2.186, 0.682, 6.134], [8.006, 3.13, 0.329], [8.289, 7.437, 4.064], [3.453, 5.523, 0.106], [0.612, 5.919, 4.346], [4.455, 5.413, 5.713], [0.67, 7.327, 6.387]], "N": [[7.97, 2.155, 7.99], [8.226, 3.723, 5.64], [3.672, 3.205, 3.638], [5.747, 1.084, 8.31], [6.337, 7.496, 0.28], [8.395, 8.056, 5.49], [4.921, 1.023, 3.503], [1.397, 3.986, 7.506], [6.602, 1.722, 5.985], [3.103, 5.6, 6.404], [3.399, 7.74, 2.141], [6.164, 7.435, 5.25], [2.693, 1.188, 4.742], [3.918, 7.682, 4.517], [1.919, 3.608, 5.287], [0.661, 5.84, 5.893], [3.969, 5.564, 3.004], [1.85, 6.569, 3.742], [4.44, 7.576, 7.049], [5.731, 7.355, 2.803], [0.822, 1.444, 6.375], [0.199, 7.497, 7.838], [2.553, 6.736, 8.507], [4.373, 2.713, 5.842], [3.113, 0.877, 7.238], [2.045, 7.827, 6.061]]}}, "run_times": ["melt and quenches on learned NEPs in LAMMPS, and an anneal on PET-MAD-S 1.6, 6 runs (100 atoms): 3,503 to 7,493 s each on 4 vCPUs (AMD EPYC, Intel Xeon).", "r²SCAN+rVV10 relaxation in VASP, 6 runs (100 atoms): 472 to 988 s each on 16 vCPUs (AMD EPYC, Intel Xeon).", "r²SCAN response to a field in VASP, 3 runs (100 atoms): 328 to 800 s each on 16 vCPUs (AMD EPYC, Intel Xeon).", "r²SCAN+rVV10 force constants in VASP, 2 runs (100 atoms): 364 to 582 s each on 16 vCPUs (AMD EPYC).", "r²SCAN+rVV10 elastic constants in VASP, 5 runs (100 atoms): 613 to 1,477 s each on 16 vCPUs (AMD EPYC, Intel Xeon).", "HSE06 levels in VASP, 4 runs (100 atoms): 60 to 73 s each on 16 vCPUs (AMD EPYC).", "r²SCAN optical spectrum in VASP, 4 runs (100 atoms): 165 to 293 s each on 16 vCPUs (AMD EPYC, Intel Xeon).", "r²SCAN+rVV10 elastic constants in VASP, with no result: 358 s on 16 vCPUs (Intel Xeon).", "r²SCAN+rVV10 force constants in VASP, with no result: 472 s on 16 vCPUs (AMD EPYC).", "r²SCAN response to a field in VASP, with no result: 1,891 s on 16 vCPUs (AMD EPYC)."]}